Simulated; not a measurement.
{"formula": "Cd2GeSiP4", "space_group": "I-4", "property": "point defect", "of": {"defect": "Cd vacancy", "site": ["Cd", "2c", 0, 0.5, 0.25]}, "method": {"name": "r²SCAN supercell at one k-point, searched from several starting structures in PBEsol, corrected for its size, and set against HSE06's band edges", "program": "VASP 6.6.1, with our DFT code for the band edges and the permittivity, and pydefect 0.10.1 for the correction", "known_error": "This sort of defect wasn't checked systematically, but donors' levels deeper than 0.1 eV were 0.4 eV from measured ones on average, and anion vacancies' 0.6 eV; formation energies were 0.5 eV off for Schottky and Frenkel pairs, nearly all in halides, and a like calculation of neutral oxygen vacancies was 0.8 eV off."}, "notes": ["The remaining notes are on the crystal's structure and ground state.", "The gap in r²SCAN is typically 20 to 30% too narrow, by our tests."], "caution": "Some of these results are doubtful; see the notes after them.", "values": {"host_band_gap_eV": 2.08, "stable_charges": [4, 2, -2], "further_charges_may_be_stable": true, "transition_levels": [{"charges": "+4/+2", "above_valence_band_eV": 0.04, "below_conduction_band_eV": 2.05}, {"charges": "+2/-2", "above_valence_band_eV": 0.39, "below_conduction_band_eV": 1.7}], "formation_energy_with_fermi_level_at_valence_band_top_eV": {"+4": 1.88, "+3": 1.92, "+2": 1.95, "+1": 2.54, "0": 2.81, "-1": 3.13, "-2": 3.51}, "formation_energy_with_fermi_level_in_mid_gap_eV": 1.42, "growth_for_these_energies": {"favours_the_defect": "most", "chemical_potentials_from_elements_at_0_K_eV": {"Cd": -0.61}, "in_equilibrium_with": ["solid CdSiP₂ from the Materials Project", "solid CdP₄ from the Materials Project", "solid GeP from the Materials Project"]}, "opposite_growth": {"chemical_potentials_from_elements_at_0_K_eV": {"Cd": -0.03}, "in_equilibrium_with": ["elemental Ge", "solid CdSiP₂ from the Materials Project", "solid Cd₃P₂ from the Materials Project"], "adds_to_formation_energy_eV": 0.58}, "capture_of_a_carrier": {"charge_before": 2, "captures": "electron", "zero_phonon_line_eV": 1.49, "relaxation_energy_eV": 0.32, "mean_phonon_energy_meV": 23, "huang_rhys_factor": 13.7, "classical_barrier_to_nonradiative_capture_eV": 1.09, "emission_peak_if_radiative_eV": 1.18, "emission_width_at_300_K_eV": 0.31}}, "structure": {"cell": {"a": 5.728, "c": 10.65}, "sites": [["Cd", "2a", 0, 0, 0], ["Cd", "2c", 0, 0.5, 0.25], ["Ge", "2b", 0, 0, 0.5], ["Si", "2d", 0, 0.5, 0.75], ["P", "8g", 0.2101, 0.2561, 0.628]], "relaxed_in": "r²SCAN", "starting_structure": "a calculated one from the Open Quantum Materials Database"}, "ground_state": {"method": "r²SCAN", "program": "our DFT code", "energy_above_hull_meV_per_atom": 0, "magnetic_order": "none"}, "notes_on_the_results": {"notes": ["Charges from +4 to −2 were calculated, in a supercell of 48 atoms whose images lie 10.5 Å apart. There, at one mean-value k-point, away from Γ, VASP relaxed 32 defect structures with PBEsol, and then, with r²SCAN, the best at each charge that the defect held. A relaxation stops, often at its first step in the second functional, once it is predicted to gain under 4 meV more in the first or 8 meV in the second, and that gain is counted. One that runs out of steps may have up to 50 meV left. The size correction (after Kumagai and Oba) uses a static permittivity of 12.5 to 12.8 by axis. Of two sites it is on the one that is lowest at a charge of −2, by 0.06 eV in PBEsol. Its other charges were started only there, and on another site its levels may differ.", "Aligned by the mean electrostatic potential, HSE06's valence-band top lies 0.28 eV below r²SCAN's, and its conduction-band bottom 0.18 eV above r²SCAN's, whose gap is 1.63 eV with the supercell's settings. Unless it is said below, a deep level stays put while those edges move, so its depth changes by that edge's shift.", "The level (+4/+2) takes more than one electron at once, but there the charge +3 lies 0.01 eV higher, so near that a negative U isn't shown. The level (+2/−2) takes more than one electron at once (negative U), and there the charge +1 lies 0.20 eV higher, 0 lies 0.08 eV higher and −1 lies 0.01 eV higher.", "At a charge of −2, its 4 nearest P (at first 2.57 Å away) move about 0.2 Å inwards. At a charge of +2, one P atom nearby moves 2.6 Å, into the empty site, and then has 3 P at 2.25 to 2.38 Å. At a charge of +4, one P atom nearby moves 2.6 Å, into the empty site, and then has 3 P at 2.24 to 2.37 Å.", "At a charge of 0 it or the atoms near it can rearrange, but the best such structure that was found misses being stable by 0.08 eV where it comes nearest: one P atom nearby moves 1.2 Å towards the site, and then has 1 P at 2.30 Å, 1 Si at 2.32 Å and 1 Cd at 2.60 Å, while one other P atom moves 0.6 Å.", "At a charge of +2 the defect can capture an electron from the conduction-band bottom, which frees 1.49 eV. The atoms then move, by 3.0 amu^½ Å in mass-weighted distance, and give 0.32 eV to phonons, so the emission peaks at 1.18 eV. By the forces that set off that motion, the phonons' mean energy is 23 meV, and so the Huang–Rhys factor is 14. That makes the band 0.20 eV wide at half its height in the cold, and 0.31 eV at 300 K. The two states' parabolas cross 1.1 eV up, which is the classical barrier to capture without light. Any error in HSE06's gap passes into these energies. This capture is at the level (+2/+1), 0.59 eV above the valence-band top and 1.49 eV below the conduction-band bottom. That isn't among the levels above, since the state at a charge of +1 misses being stable by 0.20 eV where it comes nearest. In that state, with one unpaired electron and 42% of the atoms' spin on one Si, one P atom nearby moves 2.6 Å, into the empty site, and then has 3 P at 2.24 to 2.36 Å. Stiff modes rule the phonons' mean energy, so the Huang–Rhys factor is a lower bound. In our tests in GaN, this method's emission peaks were 0.15 to 0.9 eV too low.", "At a charge of 0 or above, the vacancy's holes can bond the anions around it in many ways. So further starting structures brought those anions together, or moved one towards the empty site. The most promising new structures, if any, were also relaxed in r²SCAN, and count where it finds them clearly lower. A still lower one isn't ruled out. That near the valence-band top, and at so high a charge, (+4/+2) may not lie in the gap at all, given the error of the correction for the cell's size.", "With the Fermi level at the valence-band top, Ge on Cd's site and a distant vacancy of Ge together cost 1.4 eV less, so there this vacancy may turn into such a pair.", "With the Fermi level less than 0.33 eV below the conduction-band bottom its energy is below zero, so it would form until it had pushed the Fermi level back.", "The level (+4/+2) lies inside r²SCAN's own valence band, and would leave the gap if it moved with that edge to HSE06's. At a charge of +2 and +4 it has in effect become P on Cd's site beside a vacancy of P. No barrier to that change was calculated, so a plain vacancy may persist, with other levels. Only the nearest neighbours are listed, so longer bonds may be left out."]}, "run_times": {"this_property": ["Our DFT code, r²SCAN single point (8 atoms, 4×4×4 k-mesh): 10 s on 4 vCPUs (AMD EPYC).", "Our DFT code, HSE06 single point with band energies (8 atoms, 4×4×4 k-mesh, bands at 1 k-point): 28 s on 16 vCPUs (AMD EPYC).", "Our DFT code, r²SCAN single point with band energies (8 atoms, 5×5×5 k-mesh, bands at 4 k-points): 7 s on 4 vCPUs (AMD EPYC).", "Our DFT code, r²SCAN DFPT Γ-point phonons, permittivity and Born charges with their ground state (8 atoms, 5×5×5 k-mesh, further k-points of its own for the field's response): 30 s on 16 vCPUs (AMD EPYC).", "pydefect, finite-size charge corrections, 36 runs: 2 to 3 s each on 4 vCPUs, summing to 78 s.", "Its runs, timed or not, include those on the perfect crystal, and any on an element, but not those behind its hull of competing phases."]}}